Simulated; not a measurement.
{"series": "On LiF(100), Si(CH₃)₃L hands one L to one Li atom, and leaves with one of the surface's halogen atoms", "what_changes": "the ligand L", "about": "These values are gathered from the members' own records, and the series may have further members that aren't given here. A pair of members is compared in the methods that have both. The methods disagree on it if two put it in opposite orders, each by more than any stated margin, and it's otherwise too close to tell if one is within that margin. Signs are counted likewise. A percentage is null where the mean size is within the margin. Agreement between methods doesn't show that they're right.", "quantities": [{"quantity": "the adsorption energy, in eV", "methods_and_checks": ["A model of a step in thermal atomic layer etching. Materials and reagents are varied systematically, so this pair needn't be a known or workable etch. A star marks what is bound to the surface. Each gas is the one written molecule, though some would condense or form dimers, as those of Al and Ga do strongly. Plane-wave PAW DFT on slabs in the DFT code, with no zero-point terms. A learned potential proposed the structures, r²SCAN+rVV10 converged them, and any other method is a single point on those. This sort missed our check against the temperatures at which chlorosilanes begin to exchange Cl for F on fluoride powders, which tests only an order. Over 14 cases, the path's highest point over the free reagent in r²SCAN+rVV10 put 16 of 22 like pairs (73%) in the measured order, where the mark was 75% and chance gives 50%. No other reagent or sort of surface was tested. Si(CH₃)₄, which doesn't react, lay above SiCl₄ on 5 of the 5 fluorides that have both values, where the mark was 5 of 6. No single step's measured barrier was found. RPBE has no dispersion term, so can put a state that dispersion binds, as it does a large adsorbed molecule, far too high. The methods' agreement is therefore also counted without it. A search with twice the effort and another seed led DFT to a highest saddle or a product over 0.1 eV lower in 8 of 28 repeated cases (by up to 1.19 eV), and to another sort of outcome in 3. On bare oxides alone, it found a lower one in 4 of 7. "], "members": [{"member": "Br", "note": "F* + SiBr(CH₃)₃ → Br* + SiF(CH₃)₃. Its own record lists a doubt.", "r²SCAN+rVV10": -0.33, "HSE06-D3(BJ)": -0.59, "rev-vdW-DF2": -0.24, "RPBE": 0.34, "ωB97M-V": -0.32}, {"member": "CH₃", "note": "F* + Si(CH₃)₄ → CH₃* + SiF(CH₃)₃. Its own record lists a doubt.", "r²SCAN+rVV10": -0.32, "HSE06-D3(BJ)": -0.51, "rev-vdW-DF2": -0.25, "RPBE": 0.2, "ωB97M-V": -0.31}, {"member": "Cl", "note": "F* + SiCl(CH₃)₃ → Cl* + SiF(CH₃)₃. Its own record lists a doubt.", "r²SCAN+rVV10": -0.36, "HSE06-D3(BJ)": -0.59, "rev-vdW-DF2": -0.28, "RPBE": 0.25, "ωB97M-V": -0.35}, {"member": "I", "note": "F* + SiI(CH₃)₃ → I* + SiF(CH₃)₃. Its own record lists a doubt.", "r²SCAN+rVV10": -0.36, "HSE06-D3(BJ)": -0.65, "rev-vdW-DF2": -0.27, "RPBE": 0.3, "ωB97M-V": -0.35}, {"member": "NMe₂", "note": "F* + Si(CH₃)₃(NMe₂) → NMe₂* + SiF(CH₃)₃. NMe₂ is dimethylamide. Its own record lists a doubt.", "r²SCAN+rVV10": -0.61, "HSE06-D3(BJ)": -0.84, "rev-vdW-DF2": -0.46, "RPBE": 0.43, "ωB97M-V": -0.6}, {"member": "OCH₃", "note": "F* + Si(CH₃)₃(OCH₃) → OCH₃* + SiF(CH₃)₃. Its own record lists a doubt.", "r²SCAN+rVV10": -0.57, "HSE06-D3(BJ)": -0.77, "rev-vdW-DF2": -0.44, "RPBE": 0.3, "ωB97M-V": -0.56}], "agreement": {"margin": 0.03, "all methods but RPBE": {"on_each_member's_sign": {"agree": 6, "disagree": 0}, "on_each_pair's_order": {"agree": 8, "disagree": 0, "too_close_to_tell": 7}}, "all methods": {"on_each_member's_sign": {"agree": 0, "disagree": 6}, "on_each_pair's_order": {"agree": 1, "disagree": 11, "too_close_to_tell": 3}}, "HSE06-D3(BJ) against r²SCAN+rVV10": {"on_each_member's_sign": {"agree": 6, "disagree": 0}, "on_each_pair's_order": {"agree": 11, "disagree": 0, "too_close_to_tell": 4}, "mean_difference": -0.233, "mean_absolute_difference_as_percent_of_the_mean_size": 54.9, "mean_absolute_difference_in_changes_between_members_as_percent_of_their_mean_size": 31.3}, "rev-vdW-DF2 against r²SCAN+rVV10": {"on_each_member's_sign": {"agree": 6, "disagree": 0}, "on_each_pair's_order": {"agree": 8, "disagree": 0, "too_close_to_tell": 7}, "mean_difference": 0.102, "mean_absolute_difference_as_percent_of_the_mean_size": 23.9, "mean_absolute_difference_in_changes_between_members_as_percent_of_their_mean_size": 25.3}, "ωB97M-V against r²SCAN+rVV10": {"on_each_member's_sign": {"agree": 6, "disagree": 0}, "on_each_pair's_order": {"agree": 11, "disagree": 0, "too_close_to_tell": 4}, "mean_difference": 0.01, "mean_absolute_difference_as_percent_of_the_mean_size": 2.4, "mean_absolute_difference_in_changes_between_members_as_percent_of_their_mean_size": 0.0}, "RPBE against r²SCAN+rVV10": {"on_each_member's_sign": {"agree": 0, "disagree": 6}, "on_each_pair's_order": {"agree": 1, "disagree": 9, "too_close_to_tell": 5}, "mean_difference": 0.728, "mean_absolute_difference_as_percent_of_the_mean_size": 171.4, "mean_absolute_difference_in_changes_between_members_as_percent_of_their_mean_size": 156.2}}}, {"quantity": "the reaction energy, in eV", "methods_and_checks": ["A model of a step in thermal atomic layer etching. Materials and reagents are varied systematically, so this pair needn't be a known or workable etch. A star marks what is bound to the surface. Each gas is the one written molecule, though some would condense or form dimers, as those of Al and Ga do strongly. Plane-wave PAW DFT on slabs in the DFT code, with no zero-point terms. A learned potential proposed the structures, r²SCAN+rVV10 converged them, and any other method is a single point on those. This sort missed our check against the temperatures at which chlorosilanes begin to exchange Cl for F on fluoride powders, which tests only an order. Over 14 cases, the path's highest point over the free reagent in r²SCAN+rVV10 put 16 of 22 like pairs (73%) in the measured order, where the mark was 75% and chance gives 50%. No other reagent or sort of surface was tested. Si(CH₃)₄, which doesn't react, lay above SiCl₄ on 5 of the 5 fluorides that have both values, where the mark was 5 of 6. No single step's measured barrier was found. RPBE has no dispersion term, so can put a state that dispersion binds, as it does a large adsorbed molecule, far too high. The methods' agreement is therefore also counted without it. A search with twice the effort and another seed led DFT to a highest saddle or a product over 0.1 eV lower in 8 of 28 repeated cases (by up to 1.19 eV), and to another sort of outcome in 3. On bare oxides alone, it found a lower one in 4 of 7. "], "members": [{"member": "Br", "note": "F* + SiBr(CH₃)₃ → Br* + SiF(CH₃)₃. The surface after is in the lowest form that was found with the ligand on that atom, and not the path's own. Its own record lists a doubt.", "r²SCAN+rVV10": -0.1, "rev-vdW-DF2": 0.03, "RPBE": 0.12, "HSE06-D3(BJ)": -0.24, "ωB97M-V": -0.13}, {"member": "CH₃", "note": "F* + Si(CH₃)₄ → CH₃* + SiF(CH₃)₃. Its own record lists a doubt.", "r²SCAN+rVV10": 1.95, "HSE06-D3(BJ)": 1.9, "rev-vdW-DF2": 1.99, "RPBE": 2.03, "ωB97M-V": 1.93}, {"member": "Cl", "note": "F* + SiCl(CH₃)₃ → Cl* + SiF(CH₃)₃. The surface after is in the lowest form that was found with the ligand on that atom, and not the path's own. Its own record lists a doubt.", "r²SCAN+rVV10": -0.1, "rev-vdW-DF2": 0.01, "RPBE": 0.11, "HSE06-D3(BJ)": -0.2, "ωB97M-V": -0.13}, {"member": "I", "note": "F* + SiI(CH₃)₃ → I* + SiF(CH₃)₃. The surface after is in the lowest form that was found with the ligand on that atom, and not the path's own. Its own record lists a doubt.", "r²SCAN+rVV10": -0.05, "rev-vdW-DF2": 0.08, "RPBE": 0.17, "HSE06-D3(BJ)": -0.26, "ωB97M-V": -0.11}, {"member": "NMe₂", "note": "F* + Si(CH₃)₃(NMe₂) → NMe₂* + SiF(CH₃)₃. NMe₂ is dimethylamide. The surface after is in the lowest form that was found with the ligand on that atom, and not the path's own. Its own record lists a doubt.", "r²SCAN+rVV10": 1.88, "rev-vdW-DF2": 1.88, "RPBE": 1.96, "HSE06-D3(BJ)": 1.77, "ωB97M-V": 1.89}, {"member": "OCH₃", "note": "F* + Si(CH₃)₃(OCH₃) → OCH₃* + SiF(CH₃)₃. The surface after is in the lowest form that was found with the ligand on that atom, and not the path's own. Its own record lists a doubt.", "r²SCAN+rVV10": 0.47, "rev-vdW-DF2": 0.51, "RPBE": 0.65, "HSE06-D3(BJ)": 0.38, "ωB97M-V": 0.49}], "agreement": {"margin": 0.03, "all methods but RPBE": {"on_each_member's_sign": {"agree": 3, "disagree": 1, "too_close_to_tell": 2}, "on_each_pair's_order": {"agree": 12, "disagree": 1, "too_close_to_tell": 2}}, "all methods": {"on_each_member's_sign": {"agree": 3, "disagree": 3}, "on_each_pair's_order": {"agree": 12, "disagree": 1, "too_close_to_tell": 2}}, "rev-vdW-DF2 against r²SCAN+rVV10": {"on_each_member's_sign": {"agree": 3, "disagree": 1, "too_close_to_tell": 2}, "on_each_pair's_order": {"agree": 14, "disagree": 0, "too_close_to_tell": 1}, "mean_difference": 0.075, "mean_absolute_difference_as_percent_of_the_mean_size": 9.9, "mean_absolute_difference_in_changes_between_members_as_percent_of_their_mean_size": 5.9}, "HSE06-D3(BJ) against r²SCAN+rVV10": {"on_each_member's_sign": {"agree": 6, "disagree": 0}, "on_each_pair's_order": {"agree": 12, "disagree": 1, "too_close_to_tell": 2}, "mean_difference": -0.117, "mean_absolute_difference_as_percent_of_the_mean_size": 15.4, "mean_absolute_difference_in_changes_between_members_as_percent_of_their_mean_size": 5.7}, "ωB97M-V against r²SCAN+rVV10": {"on_each_member's_sign": {"agree": 6, "disagree": 0}, "on_each_pair's_order": {"agree": 12, "disagree": 0, "too_close_to_tell": 3}, "mean_difference": -0.0183, "mean_absolute_difference_as_percent_of_the_mean_size": 3.7, "mean_absolute_difference_in_changes_between_members_as_percent_of_their_mean_size": 3.2}, "RPBE against r²SCAN+rVV10": {"on_each_member's_sign": {"agree": 3, "disagree": 3}, "on_each_pair's_order": {"agree": 14, "disagree": 0, "too_close_to_tell": 1}, "mean_difference": 0.165, "mean_absolute_difference_as_percent_of_the_mean_size": 21.8, "mean_absolute_difference_in_changes_between_members_as_percent_of_their_mean_size": 6.9}}}]}